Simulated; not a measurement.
{"formula": "NiSi", "space_group": "Pnma", "property": "relaxed structure and ground state", "method": {"name": "revPBE+D3", "program": "dft", "in_general": "The crystal is relaxed with density functional theory in a plane-wave PAW code, using revPBE+D3, with spin. That is revPBE, a GGA functional, with the D3(BJ) correction for dispersion forces. DFT starts from a learned potential's guess (PET-MAD or PET-OMat) where that lies near the starting structure, and from the starting structure too where the guess goes far. A few collinear magnetic orders are tried wherever a moment survives, and the relaxation keeps the starting symmetry unless such an order lowers it. All this is at 0 K, for perfectly ordered crystals, without zero-point energy, spin–orbit coupling or a Hubbard U."}, "values": {"volume_Å3_per_atom": 11.57, "density_g_per_cm3": 6.22, "formation_energy_eV_per_atom": -0.634, "band_gap_eV": 0.0, "magnetic_order": "none"}, "structure": {"cell": {"a": 5.072, "b": 3.333, "c": 5.478}, "sites": [["Ni", "4c", 0.0109, 0.25, 0.1855], ["Si", "4c", 0.1759, 0.25, 0.5865]], "relaxed_in": "revPBE+D3", "starting_structure": "a measured one from the Crystallography Open Database", "before_relaxation": {"space_group": "Pnma", "cell": {"a": 5.173, "b": 3.338, "c": 5.605}, "sites": [["Ni", "4c", 0.0078, 0.25, 0.1875], ["Si", "4c", 0.1787, 0.25, 0.5825]]}}, "measured": ["Measured at an unlisted temperature: a = 5.173 Å, b = 3.338 Å and c = 5.605 Å (Lord et al., Journal of Applied Crystallography, 2015; COD 2300558). The relaxed volume is 4.3% smaller. In the measured cell, the relaxed fractional coordinates put every atom within 0.03 Å of its measured place."], "notes_on_the_results": {"notes": ["Relaxed NiSi: space group Pnma, 8 atoms in the primitive cell, 11.57 Å³ per atom, 6.22 g/cm³", "Neighbours: Ni has 6 Si at 2.26 to 2.37 Å and 4 Ni at 2.63 Å. Si has 6 Ni at 2.26 to 2.37 Å and 2 Si at 2.62 Å.", "Formation energy: −0.634 eV per atom, from ferromagnetic fcc Ni (space group Fm-3m) and Si (space group Fd-3m).", "Magnetism: no moments. No lower state came from starting with parallel spins.", "Band gap (revPBE+D3): none, so it is a metal. Its electrons could fill whole bands, but these overlap the next by at least 1.99 eV. The density of states at the Fermi level, averaged over about 0.1 eV, is 0.25 per eV per atom."]}, "run_times": {"this_calculation": ["revPBE+D3 single point, 5 runs (8 atoms): from 6 s (350 k-points, light settings) to 25 s (350 k-points, spin-polarised, light settings) on 4 vCPUs, summing to 63 s.", "revPBE+D3 relaxation (8 atoms, 400 k-points, 10 steps): 73 s on 4 vCPUs (Intel Xeon).", "revPBE+D3 single point with band energies (8 atoms, 480 k-points, bands at 386 k-points): 20 s on 4 vCPUs (AMD EPYC).", "s-dftd3, D3 dispersion energies at several volumes (8 atoms): 1 s on 4 vCPUs (AMD EPYC).", "Together these used 10 vCPU-minutes."]}}